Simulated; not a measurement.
{"reaction": "ZnH(OH) → Zn + H2O", "what": "Reductive elimination of H–OH from hydrido(hydroxo)zinc, in the gas", "ligands": {"OH": "hydroxo"}, "about": "Each species is calculated as one uncharged molecule in vacuum, in its lowest form found, whatever its form in a real solid, liquid or vapour. Molecules are chosen to fill series, and some have never been made.", "series": ["Reductive elimination of H–OH from MH(OH), in the gas", "Reductive elimination of H–X from ZnHX, in the gas"], "method": {"program": "The DFT code, in Gaussian basis sets, with all electrons and scalar relativity (X2C).", "structures": "Shapes, conformers and spins were searched with the learned potential OrbMol-v2. The lowest few of each spin were then relaxed in PBE0-D3(BJ), which also gave the harmonic vibrations. That used x2c-TZVPPall on C and H, and the energies' basis on other atoms.", "energies": "Single points on those structures, each with a search for lower electronic states, in x2c-TZVPPall (quadruple zeta from K on) with added diffuse functions, and with no counterpoise correction. Open shells are unrestricted, and so is a singlet where that lowers it. Each species has the spin that is lowest in ωB97M-V, which is the main method. ωB97M(2) is a double hybrid.", "CCSD(T)": "On restricted Hartree–Fock orbitals, in x2c-TZVPPall, plus MP2's change on going to x2c-QZVPPall with added diffuse functions. Hf to Hg instead have cc-pwCVTZ-PP and cc-pwCVQZ-PP, with core potentials. The valence is correlated, with any shells just under it, and the rest is frozen. It isn't extrapolated to a complete basis.", "thermal_terms": "An ideal gas at 1 bar, of rigid rotors with PBE0-D3(BJ)'s unscaled harmonic vibrations. The entropy of modes under about 100 cm⁻¹ is damped by Grimme's formula. Only one conformer counts, so entropies and free energies of floppy molecules are rough. All the methods share these terms, and the spin–orbit shift.", "charges_and_bond_orders": "Intrinsic charges and spin populations come from the DFT code's own form of intrinsic atomic orbitals, and bond orders are Wiberg–Mayer indices in similar orbitals.", "spin_orbit_coupling": "Only degenerate radicals' first-order lowering is counted, from their PBE0 orbitals, or for a free atom from the DFT code's built-in PBE atom."}, "check_against_measurements": "This reaction counts as unchecked, as the check had too few cases like it. On 16 measured enthalpies of reductive elimination (of H2, CH4, SiH4 or a halogen, mostly from groups 13 and 14), ωB97M-V is off by a mean of 11 kJ/mol (3.7%), and passes the marks that were set beforehand.", "check_of_the_search": "Of 139 random reactions that were searched again, with 2.5 times the effort and other random starts, 0 of 263 species and 2 of 32 saddles came out over 4 kJ/mol lower. The largest fall in a barrier was 41 kJ/mol (13%). The reaction enthalpies moved by a mean of 0.1 kJ/mol (0.04%). That leaves out 1 whose repeat hadn't ended.", "doubts": ["Some of these results are doubtful; see the notes after them."], "products_less_reactants": {"enthalpy_at_298_K_kJ_per_mol": {"ωB97M-V": 27.9, "PBE0-D3(BJ)": 25.6, "r²SCAN-D4": 49.5, "ωB97M(2)": 32.6, "CCSD(T)": 33.3}, "agreement": "The 5 values agree on its sign. They span 24 kJ/mol, or 86% of ωB97M-V's.", "its_parts_kJ_per_mol": {"ωB97M-V electronic energy": 17.0, "spin–orbit shift": 0.0, "PBE0-D3(BJ) zero-point energy": 6.5, "heating to 298 K": 4.4}, "PBE0-D3(BJ)_entropy_at_298_K_J_per_mol_K": 99, "ωB97M-V_Gibbs_energy_at_1_bar_kJ_per_mol": {"298 K": -2, "500 K": -21, "700 K": -41}, "D3(BJ)_dispersion's_part_of_PBE0's_value_kJ_per_mol": 2.2}, "barrier": {"path": "One step, in the reactant's spin, in which a hydrogen moves from the centre to the ligand, which leaves. No other mechanism was searched, and one may be faster.", "search": "It's the lowest found in 16 tries with the learned potential OrbMol-v2, refined in PBE0-D3(BJ). It was followed downhill to both sides in PBE0-D3(BJ) too.", "check_against_measurements": "This reaction counts as unchecked, as the check had too few cases like it. A check on 9 measured activation energies (of β-hydride elimination from alkyls of B, Al and Ga, and of the decay of SiH4, Si2H6 and GeH4) missed its marks, as only 5 gave a saddle in PBE0. With ωB97M-V added for such saddles, 9 of the same cases give one, and ωB97M-V is off by a mean of 10 kJ/mol (6.3%), and most on Si2H6, whose saddle lies under its products. Its changes between like molecules are 83% off, and too few are clear for a verdict.", "from_the_separate_reactants_to_the_saddle_without_tunnelling": {"enthalpy_at_298_K_kJ_per_mol": {"ωB97M-V": 282.3, "PBE0-D3(BJ)": 267.8, "r²SCAN-D4": 262.3, "ωB97M(2)": 284.6, "CCSD(T)": 269.4}, "agreement": "The 5 values agree on its sign. They span 22 kJ/mol, or 8% of ωB97M-V's.", "its_parts_kJ_per_mol": {"ωB97M-V electronic energy": 291.8, "spin–orbit shift": 0.0, "PBE0-D3(BJ) zero-point energy": -10.0, "heating to 298 K": 0.5}, "PBE0-D3(BJ)_entropy_at_298_K_J_per_mol_K": 16, "ωB97M-V_Gibbs_energy_at_1_bar_kJ_per_mol": {"298 K": 278, "500 K": 275, "700 K": 272}, "D3(BJ)_dispersion's_part_of_PBE0's_value_kJ_per_mol": -0.2}, "saddle_in_PBE0-D3(BJ)": {"imaginary_wavenumber_cm⁻¹": 1138, "breaking": [{"bond": "Zn–H", "length_Å": 1.602, "order": 0.66}, {"bond": "Zn–O", "length_Å": 1.93, "order": 0.35}], "forming": [{"bond": "O–H", "length_Å": 1.685, "order": 0.31}], "moving_hydrogen's_intrinsic_charge_e": -0.07, "centre's_intrinsic_charge_e": 0.76, "atoms_Å": "Zn 0.000 0.000 0.000; H 0.970 1.275 0.037; O 1.287 0.334 1.399; H 1.162 0.763 2.254"}}, "rates": {"method": "Transition-state theory for this one path, with no tunnelling or recrossing. It's capped where the step or its reverse would outrun the collisions of hard spheres 5 Å across. It's the forward rate alone, in the high-pressure limit, so a small molecule at a reactor's pressure can be far slower, and a surface far faster. The rates aren't checked against measurements, and an error of 10 kJ/mol changes one 8-fold at 300 °C. The methods share their entropies, whose error can be tenfold too, and isn't in the spread.", "200 °C": {"log10_of_the_rate_per_s": {"ωB97M-V": -17.4, "PBE0-D3(BJ)": -15.8, "r²SCAN-D4": -15.2, "ωB97M(2)": -17.6, "CCSD(T)": -16.0}, "spread_across_methods_in_powers_of_ten": 2.5, "in_ωB97M-V": {"set_by": "the saddle", "ΔH_kJ_per_mol": 282, "log10_of_the_prefactor_of_exp(−ΔH/RT)_per_s": 13.8}}, "300 °C": {"log10_of_the_rate_per_s": {"ωB97M-V": -11.9, "PBE0-D3(BJ)": -10.5, "r²SCAN-D4": -10.0, "ωB97M(2)": -12.1, "CCSD(T)": -10.7}, "spread_across_methods_in_powers_of_ten": 2.0, "in_ωB97M-V": {"set_by": "the saddle", "ΔH_kJ_per_mol": 282, "log10_of_the_prefactor_of_exp(−ΔH/RT)_per_s": 13.8}}, "400 °C": {"log10_of_the_rate_per_s": {"ωB97M-V": -8.0, "PBE0-D3(BJ)": -6.9, "r²SCAN-D4": -6.4, "ωB97M(2)": -8.2, "CCSD(T)": -7.0}, "spread_across_methods_in_powers_of_ten": 1.7, "in_ωB97M-V": {"set_by": "the saddle", "ΔH_kJ_per_mol": 281, "log10_of_the_prefactor_of_exp(−ΔH/RT)_per_s": 13.8}}}, "species": [{"species": "ZnH(OH)", "name": "hydrido(hydroxo)zinc", "formula": "H2OZn", "spin": "singlet", "starts_relaxed": {"by the learned potential": 24, "by DFT, until clearly higher": 3}, "in_PBE0-D3(BJ)": {"bonds_to_the_centre": [{"ligand": "H", "count": 1, "distances_Å": {"Zn–H": 1.496}, "bond_order": 0.68, "relaxed_force_constant_N_per_m": 244, "ligand's_intrinsic_charge_e": -0.44}, {"ligand": "OH", "count": 1, "distances_Å": {"Zn–O": 1.765}, "bond_order": 0.4, "relaxed_force_constant_N_per_m": 359, "ligand's_intrinsic_charge_e": -0.76}], "angles_degrees": {"H–Zn–O": [176]}, "centre's_charge_e": {"intrinsic": 1.2, "Bader": 0.94}, "dipole_moment_D": 1.47, "highest_filled_level_eV": -8.3, "orbital_gap_eV": 7.69, "zero_point_energy_kJ_per_mol": 50.2, "entropy_at_298_K_J_per_mol_K": 251, "strongest_harmonic_infrared_bands_[cm⁻¹,km/mol]": [[486, 65], [500, 57], [683, 96], [744, 53], [2044, 79]], "atoms_Å": "Zn 0.000 0.000 0.000; H -0.457 0.548 -1.314; O 0.541 -0.758 1.499; H 0.675 -0.186 2.254"}}, {"species": "Zn", "name": "zinc atom", "formula": "Zn", "spin": "singlet", "spins_tried": ["singlet", "triplet"], "in_PBE0-D3(BJ)": {"dipole_moment_D": 0.0, "highest_filled_level_eV": -6.69, "orbital_gap_eV": 6.14, "zero_point_energy_kJ_per_mol": 0.0, "entropy_at_298_K_J_per_mol_K": 161, "atoms_Å": "Zn 0.000 0.000 0.000"}}, {"species": "H2O", "name": "water", "formula": "H2O", "smiles": "O", "spin": "singlet"}], "notes_on_the_results": {"doubts": ["The DFT code warned of the saddle in ωB97M-V (changed spin), so that method's value is less sure.", "The DFT code warned of the saddle in ωB97M(2) (changed spin), so that method's value is less sure.", "The DFT code warned of the saddle in r²SCAN-D4 (changed spin, unstable start), so that method's value is less sure."]}, "run_times": ["search over shapes, conformers and spins, with the learned potential OrbMol-v2, 2 runs (3 to 4 atoms): 13 to 22 s each on 4 vCPUs (AMD EPYC).", "PBE0-D3(BJ) relaxations and vibrations, in the DFT code, 3 runs (1 to 4 atoms): 7 to 68 s each on 4 vCPUs (AMD EPYC).", "single points in four functionals, with PBE0's charges and bond orders, in the DFT code, 4 runs (1 to 4 atoms): 11 to 54 s each on 4 vCPUs (AMD EPYC).", "CCSD(T) in a triple-zeta basis, and MP2 in a quadruple-zeta one, in the DFT code, 4 runs (1 to 4 atoms): 3 to 19 s each on 4 vCPUs (AMD EPYC).", "search for the saddle point, with the learned potential OrbMol-v2 (4 atoms): 53 s on 4 vCPUs (AMD EPYC).", "PBE0-D3(BJ) saddle search and vibrations, in the DFT code (4 atoms): 109 s on 4 vCPUs (AMD EPYC)."]}